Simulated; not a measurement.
{"material": "Cmmm Ta₅B₆(010) on I4/mmm TaNi₂(001)", "family": "joints between two conductors", "design": {"substrate": "TaNi2", "film": "Ta5B6", "fit": 1}, "method": "One abrupt interface between two stoichiometric slabs in vacuum, at 0 K, with the film strained to the substrate. Indices are on the axes of each space group's standard setting. Each crystal was relaxed beforehand in r²SCAN+rVV10 in VASP. The learned potential PET-MAD ranked its faces and endings, and with D3 chose the arrangement, and but for magnetic metals and some other magnets set the film's thinning and inner displacements and each slab's far face, which DFT holds as they are. r²SCAN+rVV10 in our DFT code (PAW, 480 eV, dipole correction) relaxed up to 6 Å on each side of the interface, and the same atoms of each slab alone, for up to three pairs of endings. The values are those of the pair with the highest work of separation less the cost of its two cuts, which is the potential's less what the bare slabs gain in DFT. A further search with PET-MAD and D3 then tried Ta₅B₆(010) with further endings. Its best pair of endings was relaxed in the same way, with its next if that was within 0.5 J/m², unless the potential put them over 1.5 J/m² behind the first search's best. They're ranked against single points of the first search's leading pair on that build, whose relaxed bare substrate they use where they share it. In that ranking the cuts' costs are from the bare slabs' DFT energies. Any lead of under 0.4 J/m² then counts as a tie, as does one against a further pair that rests on the cost of a slab whose two faces are unlike.", "check_against_measurements": {"summary": "The works were compared with published values for 30 pairs. The 6 pairs of solid elements, whose values rest on estimated surface energies, were 0.27 J/m² off (root mean square), but the 24 of a metal on a carbide, nitride or boride, mostly measured as liquid drops and then raised by 28% (the median by which the solid metals' calculated surface energies exceed their liquids' measured surface tensions), were 1.3 J/m² too high on average, and their differences hardly beat predicting none (1.15 against 1.26 J/m²). The work functions of 41 faces, nearly all of elements, were 0.31 eV off, and 0.11 eV too low on average. Works between other compounds, and the distance, are unchecked. About a fifth of the library was added after this comparison: most of its magnets, ordered alloys and semimetals, every crystal of over 24 atoms, and those with Pr, Nd or a noble gas.", "properties": {"work of separation": {"bar": "missed, with an error in a change of 1.18 J/m², against a bar of 0.45 and 1.44 for predicting no change", "least_change_taken_as_resolved": "1.45 J/m²"}, "contact potential": {"bar": "missed, with an error in a change of 0.41 eV, against a bar of 0.30 and 0.82 for predicting no change", "least_change_taken_as_resolved": "0.45 eV"}}}, "warnings": ["Nothing tests how far the two crystals would react in time, or whether this interface could be grown. Other faces, endings or oxygen contents can give very different values."], "caution": "Some of these results are doubtful; see the notes after them.", "substrate": {"formula": "TaNi2", "space_group": "I4/mmm", "lattice_lengths_A": [3.135, 3.135, 7.807], "face": "(001)", "cells_in_the_ending": 1, "outer_planes_before_relaxing": "Ni, Ta at 1.3 Å, Ni at 2.6 Å", "on_the_relaxed_bare_face": "each element's outermost atom lies at a depth of 0.0 Å for Ni and 1.2 Å for Ta", "bare_work_function_eV": 5.21}, "film": {"formula": "Ta5B6", "space_group": "Cmmm", "lattice_lengths_A": [3.14, 22.601, 3.281], "face": "(010)", "cells_in_the_ending": 1, "outer_planes_before_relaxing": "B, Ta at 0.9 Å, B at 1.8 Å, B at 2.8 Å", "on_the_relaxed_bare_face": "each element's outermost atom lies at a depth of 0.0 Å for B and 0.8 Å for Ta", "note": "The lattice lengths are the unstrained crystal's, and the bare levels the strained film's.", "bare_work_function_eV": 5.34}, "fit": "1 cell of Ta₅B₆(010) on 1 of TaNi₂(001), with [001] along [010], in 9.8 Å² and 31 atoms; the film is strained by −0.2% and −4.5% in the plane and +1.5% along its normal", "values": {"work_of_separation_J_per_m2": 6.17, "shortest_distance_across_A": 1.99, "contact_potential_eV": 0.12}, "standard_errors": {"work_of_separation_J_per_m2": 0.1, "contact_potential_eV": 0.43, "shortest_distance_across_A": 0.17}, "definitions": {"work_of_separation_J_per_m2": "The energy to part the interface into two relaxed slabs, with the film still strained.", "shortest_distance_across_A": "The shortest distance between an atom of the substrate and one of the film.", "contact_potential_eV": "The film's work function less the substrate's, on the bare faces that join.", "standard_errors": "Rough allowances for tied endings, a field in a slab, charge in r²SCAN's bands or a semimetal's gap on the k-mesh. They aren't statistical, and leave out the method's own error."}, "search": ["the learned potential PET-MAD, with D3's dispersion, relaxed 30 placings of 3 pairs of endings in its first search and 32 more in its further one, and has a work of separation of 6.50 J/m² for the reported placing", "TaNi₂ ends, before relaxing and in one cell of its face, in Ni, Ta at 1.3 Å, Ni at 2.6 Å", "Ta₅B₆ ends, before relaxing and in one cell of its face, in B, Ta at 0.9 Å, B at 1.8 Å, B at 2.8 Å"], "other_endings": ["in the same functional, on the later build, with Ta₅B₆ ending in Ta, B at 0.7 Å, B at 1.8 Å, Ta at 2.5 Å, which ranks 0.06 J/m² behind: contact potential −0.68 eV and work of separation 6.37 J/m², with a bare work function of 4.53 eV for Ta₅B₆ and B–Ni nearest across (its joined cell's furthest atom, of Ni, moved 0.07 Å)", "in the same functional, on the later build, with Ta₅B₆ ending in Ta, B at 0.7 Å, B at 1.7 Å, Ta at 2.6 Å, which ranks 0.17 J/m² behind: contact potential −0.74 eV and work of separation 6.26 J/m², with a bare work function of 4.48 eV for Ta₅B₆ and B–Ni nearest across (its joined cell's furthest atom, of Ni, moved 0.05 Å)", "in the same DFT with Ta₅B₆ ending in B, Ta at 0.7 Å, Ta at 2.5 Å, which ranks 1.15 J/m² behind: contact potential −0.31 eV and work of separation 4.96 J/m², with a bare work function of 4.91 eV for Ta₅B₆ and B–Ni nearest across (its joined cell's furthest atom, of Ni, moved 0.15 Å)", "in the same DFT with Ta₅B₆ ending in B, Ta at 0.7 Å, Ta at 2.5 Å, in a second arrangement of those planes, which ranks 1.20 J/m² behind: contact potential −0.28 eV and work of separation 4.91 J/m², with a bare work function of 4.93 eV for Ta₅B₆ and B–Ni nearest across (its joined cell's furthest atom, of Ni, moved 0.15 Å)"], "bonding": "shortest distance across 1.99 Å (B–Ni, the film's atom first); contacts within 1.17 times their covalent radii and 0.7 Å of both atoms' shortest: B–Ni 20.4 per nm² at 1.99 Å, Ta–Ni 20.4 per nm² at 2.66 Å", "structure": {"cell_A": [[3.135, 0.0, 0.0], [0.0, 3.135, 0.0], [0.0, 0.0, 46.08]], "symbols": "Ni Ta Ni Ni Ta Ni Ni Ta Ni B Ta Ta B B Ta Ta B B Ta B B Ta Ta B B Ta Ta B B Ta B", "substrate_atoms": 9, "positions_from_the_learned_potential_A": [[1.56, 1.57, 6.53], [3.13, 3.13, 7.76], [1.57, 1.57, 9.11], [3.13, 0.0, 10.38], [1.57, 1.57, 11.68], [0.0, 3.13, 12.98], [1.57, 1.57, 14.25], [0.0, 3.13, 15.59], [1.57, 1.56, 16.72], [0.0, 3.13, 39.55], [1.57, 1.57, 39.14], [0.0, 3.13, 37.24], [1.57, 1.57, 36.53], [1.57, 3.13, 35.46], [0.0, 1.57, 34.72], [1.57, 3.13, 32.9], [0.0, 1.57, 32.15], [0.0, 3.13, 31.18], [1.57, 1.57, 30.27], [0.0, 0.0, 29.37], [0.0, 1.57, 28.39], [1.57, 0.0, 27.65], [0.0, 1.57, 25.83], [1.57, 0.0, 25.07], [1.57, 1.57, 24.02], [0.0, 0.0, 23.26], [1.57, 1.57, 21.45], [0.0, 0.0, 20.71], [0.0, 1.57, 19.72], [1.57, 3.13, 18.86], [0.0, 1.56, 17.94]], "relaxed_positions_A": [[1.56, 1.57, 6.53], [3.13, 3.13, 7.76], [1.57, 1.57, 9.11], [3.13, 0.0, 10.38], [1.57, 1.57, 11.68], [-0.0, 3.13, 12.99], [1.57, 1.57, 14.26], [0.0, 3.13, 15.58], [1.57, 1.57, 16.74], [0.0, 3.13, 39.61], [1.57, 1.56, 39.2], [0.0, 3.13, 37.3], [1.57, 1.57, 36.59], [1.57, 3.13, 35.52], [0.0, 1.57, 34.78], [1.57, 3.13, 32.96], [0.0, 1.57, 32.21], [0.0, 3.13, 31.24], [1.57, 1.57, 30.33], [0.0, -0.0, 29.43], [0.0, 1.57, 28.45], [1.57, -0.0, 27.71], [0.0, 1.57, 25.88], [1.57, -0.0, 25.12], [1.57, 1.57, 24.08], [0.0, -0.0, 23.32], [1.57, 1.57, 21.5], [0.0, -0.0, 20.73], [0.0, 1.57, 19.73], [1.57, 3.13, 18.89], [0.0, 1.57, 17.97]], "largest_force_eV_per_A": 0.018}, "notes_on_the_results": {"warnings": ["Another arrangement ties with the reported one, so its values could have come first."]}, "run_times": ["structure search with the learned potential PET-MAD and D3 (31 atoms): 73 s on 16 vCPUs (AMD EPYC).", "r²SCAN+rVV10 relaxation of a slab in our DFT code, 7 runs (9 to 31 atoms): 24 to 68 s each on 16 vCPUs (AMD EPYC, Intel Xeon).", "r²SCAN+rVV10 single point of a slab in our DFT code, 7 runs (9 to 31 atoms): 8 to 66 s each on 16 vCPUs (AMD EPYC, Intel Xeon).", "structure search with the learned potential PET-MAD and D3 (31 atoms): 74 s on 16 vCPUs (Intel Xeon).", "r²SCAN+rVV10 single point of a slab in our DFT code, 7 runs (9 to 31 atoms): 16 to 352 s each on 8 vCPUs (AMD EPYC, Intel Xeon).", "r²SCAN+rVV10 relaxation of a slab in our DFT code, 4 runs (22 to 31 atoms): 60 to 270 s each on 8 vCPUs (AMD EPYC, Intel Xeon).", "energies of bare slabs, with their faces cut and relaxed, in the learned potential PET-MAD with D3, 2 runs (22 atoms): 17 to 19 s each on 4 vCPUs (AMD EPYC)."]}